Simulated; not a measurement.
{"formula": "Rb4CdNp3O12", "space_group": "Im-3m", "property": "orbital make-up of the electronic states", "method": {"name": "r²SCAN+U (U = 1 eV on Np), with Löwdin's projections of the states", "program": "dft", "known_error": "We haven't tested it with a U on an f shell, and without a U another choice of orbitals often changes a share by 10 to 60% of itself, and typically moves a centre by 0.1 eV, or by 0.3 for an early metal's d and 0.7 for a metal's p."}, "notes": ["The DFT code projects the states on free atoms' orbitals, made orthogonal by Löwdin's method, and our own script averages over energy, so counts and shares are approximate.", "A shell's centre is the mean energy of the middle 80% of its filled states, over all its element's atoms, and its marks are the means around their 10% and 90% points. Its count includes its share of the bonds, so a formally empty shell has one too.", "What a shell has below the lowest energy that is counted, as in the 2s bands of N, O and F, is left out, so its count can be short.", "In our tests against measurement (in arXiv:1505.05245 and arXiv:2007.11150), r²SCAN put the d states of Zn and Cd 1.6 to 3.2 eV too high.", "Energies are from the valence-band top, and states are counted down to −12 eV, or −17 for Rb 4p and Cd 4d. A shell may have gaps between its marks, so its centre is a mean and needn't be a level. Weight in a distant band can pull a mark far out, and the centre too.", "The U lowers the filled states of the shell that it acts on and raises the empty ones, so these figures depend on its size.", "In reality the 5f states of Np are much changed by spin–orbit coupling and by correlation, which are left out, so their figures are only a rough guide.", "The shares of the highest filled and the lowest empty state are means over any states that are degenerate with them. Those within 0.3 eV can differ, since a flatter band nearby can outweigh that state.", "The rest of the states lies in shells that aren't named, such as most elements' outer s, or in no orbital, as between the atoms. Most metals' empty p shells aren't projected on, so their neighbours' counts and shares take in part of that weight.", "The d shell of Np is wide enough to take in part of the neighbours' states, so its weight in the filled states can be too high.", "These states are calculated without spin–orbit coupling, which would split Rb 4p.", "The remaining notes are on the crystal's structure and ground state.", "The ground state's moments on neptunium are the spins alone, without the orbital moments that spin–orbit coupling brings. The real moments on neptunium, and their order, may be quite different, or they may vanish.", "With spin–orbit coupling a gap in r²SCAN+U is usually too narrow, so it needn't be nearer the real one than the gap without.", "r²SCAN+U can choose the wrong magnetic order, or give one to a crystal that really has none."], "caution": "The crystal's structure or ground state is in some doubt; see the notes after the results.", "structure": {"cell": {"a": 8.585}, "sites": [["Rb", "8c", 0.25, 0.25, 0.25], ["Cd", "2a", 0, 0, 0], ["Np", "6b", 0, 0.5, 0.5], ["O", "12d", 0.25, 0, 0.5], ["O", "12e", 0.2744, 0, 0]], "relaxed_in": "r²SCAN+U (U = 1 eV on Np)", "starting_structure": "a calculated one from the Alexandria database"}, "values": {"filled_shells": {"Rb 4p": {"electrons_per_atom": 5.9, "centre_eV": -8.77, "lower_mark_eV": -8.9, "upper_mark_eV": -8.3}, "Cd 4d": {"electrons_per_atom": 9.9, "centre_eV": -6.87, "lower_mark_eV": -7.1, "upper_mark_eV": -6.1}, "Np 6d": {"electrons_per_atom": 1.7, "centre_eV": -3.0, "lower_mark_eV": -5.6, "upper_mark_eV": -1.9}, "Np 5f": {"electrons_per_atom": 3.6, "centre_eV": -1.41, "lower_mark_eV": -2.7, "upper_mark_eV": -0.3}, "O 2p": {"electrons_per_atom": 4.7, "centre_eV": -1.98, "lower_mark_eV": -3.6, "upper_mark_eV": -0.5}}, "shares_within_0.3_eV_of_the_valence_band_top_percent": {"O 2p": 79, "Np 5f": 12, "Cd 4d": 1, "the rest": 7}, "shares_within_0.3_eV_of_the_conduction_band_bottom_percent": {"Np 5f": 90, "O 2p": 6, "Np 6d": 1, "the rest": 2}, "shares_of_the_highest_filled_state_percent": {"O 2p": 72, "Np 5f": 17, "Cd 4d": 2, "Np 6d": 1, "the rest": 8}, "shares_of_the_lowest_empty_state_percent": {"Np 5f": 96, "O 2p": 2, "the rest": 2}}, "ground_state": {"method": "r²SCAN+U", "program": "dft", "energy_above_hull_meV_per_atom": 0, "magnetic_order": "antiferromagnetic"}, "notes_on_the_results": {"notes": ["The highest energy at which Rb 4p holds most of the states is −8.58 eV, and the next band begins 1.35 eV above that.", "The remaining notes are on the crystal's structure and ground state.", "The electrons with a U may settle in several states, and this is the lowest that a search found in this cell.", "The ground state's band edges weren't searched for again with spin–orbit coupling, so its gap with that may be too wide."]}, "run_times": {"this_property": ["r²SCAN+U single point with density of states (40 atoms, 3×3×3 k-mesh, 7×7×7 k-mesh for the density of states, spin-polarised): 54 s on 16 vCPUs (Intel Xeon)."]}}